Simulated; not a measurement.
{"formula": "MgZr2C", "space_group": "P6_3/mmc", "property": "surface energy and work function", "of": {"face": "(0 0 0 1)", "terminations": ["Zr, with C at 1.25 Å beneath it as cut", "Mg, with Zr at 2.74 Å beneath it as cut"]}, "method": {"name": "r²SCAN on a slab", "program": "dft", "known_error": "In our r²SCAN tests on four faces of Fe and Ni, work functions were 0.25 to 1.0 eV too low, and Fe's mean surface energy matched measurement; other magnets' are untested."}, "notes": ["The slab was started in the crystal's magnetic order, and no other was tried at the face.", "The surface stress is rough: in our test on one face of a metal, it went from 0.8 to 1.9 N/m with the mesh and the thickness.", "The cut breaks 31.2 Mg–Zr (3.35 Å) bonds per nm², for the two new faces together.", "The slab's two sides differ, so its energy and stress are their means, and any pair of numbers is in the order of the terminations.", "The slab is bare and stoichiometric. A learned potential (PET-OMat) chose its cut and starting positions, from which r²SCAN relaxed it, with its middle held. A reconstruction may have been missed, and no other thickness was tried."], "caution": "The crystal's structure or ground state is in some doubt; see the notes after the results.", "values": {"mean_surface_energy_J_per_m2": 1.05, "work_function_eV": [3.68, 3.89], "mean_tensile_surface_stress_averaged_over_directions_N_per_m": 0.7, "outer_atoms_move_out_from_slab_middle_A": [{"Zr": -0.02}, {"Mg": -0.11}]}, "structure": {"cell": {"a": 3.331, "c": 15.937}, "sites": [["Mg", "2c", "1/3", "2/3", 0.25], ["Zr", "4f", "1/3", "2/3", 0.5782], ["C", "2a", 0, 0, 0]], "relaxed_in": "r²SCAN", "starting_structure": "a calculated one, made by putting other elements into a structure from the Materials Project or the Crystallography Open Database and relaxing it with the learned potential PET-OMat", "slab": {"atoms": 8, "thickness_A": 15.9, "surface_cell": {"a": 3.33, "b": 3.33, "gamma": 120.0}}}, "ground_state": {"method": "r²SCAN", "program": "dft", "energy_above_hull_meV_per_atom": 29, "magnetic_order": "ferromagnetic", "kind_of_order_is_decided_in_this_method": false}, "notes_on_the_results": {"notes": ["The remaining notes are on the crystal's structure and ground state.", "The crystal lies 29 meV per atom above another structure of this formula, one from Alexandria in space group R-3m.", "The magnetic order is undecided, since a rougher run with opposed spins, which are slight within the atomic spheres, ended near or below parallel spins and wasn't followed up. DFT often gives a metal weak moments that the real one lacks, so this one's may not be real."]}, "run_times": {"this_property": ["The learned potential PET-OMat, first guess at the structure, which DFT may not use (8 atoms): 11 s on 4 vCPUs (AMD EPYC).", "The learned potential PET-OMat, screening and relaxations of candidate slabs, 3 runs (at most 96 atoms): from 42 s (1 face) to 2.0 min (14 faces) on 16 vCPUs, summing to 3.5 min.", "r²SCAN relaxation in a fixed cell, 3 runs (spin-polarised, cell with vacuum): from 16 s (8 atoms, 121 k-points, 4 steps) to 5.4 min (32 atoms, 33 k-points, 5 steps) on 16 vCPUs (Intel Xeon), summing to 8.4 min.", "r²SCAN single point (8 atoms, 289 k-points, spin-polarised, cell with vacuum): 65 s on 4 vCPUs (Intel Xeon).", "r²SCAN single point, 5 runs (spin-polarised): from 19 s (8 atoms, 1,445 k-points) to 4.3 min (32 atoms, 68 k-points, cell with vacuum) on 16 vCPUs, summing to 13 min.", "Together these used 6.8 vCPU-hours.", "These runs were for 3 cuts of its faces together."]}}